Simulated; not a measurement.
{"formula": "Cs2KPuCl6", "space_group": "P2_1/c", "property": "magnetic ground state among collinear orders", "method": {"name": "r²SCAN+rVV10", "program": "dft", "known_error": "On compounds of Ce, Yb and the actinides in our tests, it told rightly whether a magnet has a net moment or is an antiferromagnet in 29 of 41, and gave moments to 30 of 43 that have no magnetic order."}, "notes": ["The moments are spins alone, and a site's is that within a sphere whose radius is about 0.4 of its atom's shortest bond.", "The values with spin–orbit coupling rest on a further run, with no atom moved and the spins started along c. All the others leave it out. A small change in an actinide's spin doesn't show that the coupling matters little.", "A partly filled 5f shell has several states in r²SCAN, and a calculation can end in one that is up to 0.1 eV per atom above the lowest, with another gap and another ranking of the magnetic orders.", "The moments on plutonium are the spins alone, without the orbital moment, which opposes the spin and is usually as large or larger. The real moments on plutonium, and their order, may be quite different, or they may vanish. With five 5f electrons plutonium's real moment is about 1 μB at most, and with six it is zero, so a larger spin here doesn't mean a larger real moment.", "r²SCAN puts the filled 5f levels of plutonium too high and the empty ones too low, so the real gap may be much wider than r²SCAN's, as it was by 1.5 to 2 eV in our tests of three dioxides.", "With spin–orbit coupling a gap in r²SCAN+rVV10 is usually too narrow, so it needn't be nearer the real one than the gap without."], "caution": "Some of these results are doubtful; see the notes after them.", "structure": {"cell": {"a": 7.665, "b": 8.059, "c": 13.651, "beta": 124.41}, "sites": [["Cs", "4e", 0.2684, 0.0584, 0.7508], ["K", "2a", 0, 0, 0], ["Pu", "2d", 0.5, 0, 0.5], ["Cl", "4e", 0.1977, 0.0117, 0.2629], ["Cl", "4e", 0.2439, 0.685, 0.0342], ["Cl", "4e", 0.352, 0.2151, 0.0349]], "relaxed_in": "r²SCAN+rVV10", "starting_structure": "a calculated one from the Alexandria database"}, "values": {"magnetic_order": "antiferromagnetic", "kind_of_order_is_decided_in_this_method": false, "net_moment_μB_per_formula_unit": 0.0, "site_moments_μB": {"Pu": [4.7, -4.7]}, "with_spin_orbit": {"sizes_of_spin_moments_μB": {"Pu": 4.53}}, "without_it_on_the_same_k_points": {"sizes_of_spin_moments_μB": {"Pu": 4.7}}}, "ground_state": {"method": "r²SCAN+rVV10", "program": "dft", "energy_above_hull_meV_per_atom": 10}, "notes_on_the_results": {"notes": ["By their coarse meshes of k-points, the list's energies can be several meV off.", "The magnetic order is undecided, since the lowest states are too close to rank with confidence. One of them has a net moment of 5.0 μB per formula unit, and the values are for another. Spins are opposed in all of the Pu–Pu pairs at 7.66 Å and in half at 7.90 Å. The spins form alternating (1 1 −1) layers, 5.6 Å apart. With its spins parallel, the net moment is 5.00 μB per formula unit, which counts the spin outside the spheres too.", "This is the lowest state found from seven collinear starts. The list's distances and energies, per Pu, are from rougher runs with fewer k-points, on the structure relaxed from parallel spins. With the two compared states relaxed and with the full k-points, this state lies 0.4 meV per Pu below parallel spins. The order that is lowest in the list ends 0.4 meV per Pu above this one. The list leaves out further states, from +13.2 up.", "The ground state's band edges weren't searched for again with spin–orbit coupling, so its gap with that may be too wide."]}}